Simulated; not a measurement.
{"series": "W in conducting nitrides, on a metal's site", "what_changes": "the host", "about": "These values are gathered from the members' own records, and the series may have further members that aren't given here. A pair of members is compared in the methods that have both. The methods disagree on it if two put it in opposite orders, each by more than any stated margin, and it's otherwise too close to tell if one is within that margin. Signs are counted likewise. A percentage is null where the mean size is within the margin. Agreement between methods doesn't show that they're right.", "quantities": [{"quantity": "the solution energy from the guest's element, with the replaced atom going to its own pure element, in eV", "methods_and_checks": ["Calculated in the DFT code at 0 K, at r²SCAN's structures, which began from a learned potential's search. The other methods are single points. These solution energies haven't been checked against measurements."], "members": [{"member": "TiN (Ti site)", "r²SCAN": 3.79, "PBEsol": 3.41, "RPBE": 3.4, "optB86b-vdW": 3.46}, {"member": "Ti₂AlN (Al site)", "r²SCAN": 1.56, "PBEsol": 1.7, "RPBE": 1.6, "optB86b-vdW": 1.64}, {"member": "Ti₂AlN (Ti site)", "r²SCAN": 2.03, "PBEsol": 1.88, "RPBE": 1.88, "optB86b-vdW": 1.9}, {"member": "Ti₂N (Ti site)", "r²SCAN": 1.62, "PBEsol": 1.45, "RPBE": 1.47, "optB86b-vdW": 1.46}, {"member": "ordered TiAlN₂ (Al site)", "r²SCAN": 1.74, "PBEsol": 1.29, "RPBE": 1.44, "optB86b-vdW": 1.44}, {"member": "ordered TiAlN₂ (Ti site)", "r²SCAN": 3.55, "PBEsol": 3.12, "RPBE": 3.13, "optB86b-vdW": 3.22}, {"member": "ordered Ti₂CN (Ti site)", "PBEsol": 2.31, "RPBE": 2.29, "optB86b-vdW": 2.38}, {"member": "V₂N (V site)", "r²SCAN": 1.43, "PBEsol": 1.28, "RPBE": 1.26, "optB86b-vdW": 1.27}, {"member": "hexagonal VN (V site)", "r²SCAN": 1.34, "PBEsol": 1.24, "RPBE": 1.19, "optB86b-vdW": 1.24}, {"member": "ZrN (Zr site)", "r²SCAN": 4.07, "PBEsol": 3.78, "RPBE": 3.77, "optB86b-vdW": 3.81}, {"member": "Nb₂N (Nb site)", "r²SCAN": 1.38, "PBEsol": 1.21, "RPBE": 1.24, "optB86b-vdW": 1.22}, {"member": "Nb₄N₃ (Nb site)", "r²SCAN": 1.5, "PBEsol": 1.31, "RPBE": 1.36, "optB86b-vdW": 1.33}, {"member": "hexagonal NbN (Nb site)", "r²SCAN": 1.5, "PBEsol": 1.38, "RPBE": 1.39, "optB86b-vdW": 1.4}, {"member": "orthorhombic MoN (Mo site)", "note": "Its own record lists a doubt.", "r²SCAN": 0.38, "PBEsol": 0.37, "RPBE": 0.37, "optB86b-vdW": 0.36}, {"member": "tetragonal Mo₂N (Mo site)", "note": "Its own record lists a doubt.", "r²SCAN": -0.14, "PBEsol": -0.05, "RPBE": -0.15, "optB86b-vdW": -0.11}, {"member": "HfN (Hf site)", "r²SCAN": 3.7, "PBEsol": 3.58, "RPBE": 3.47, "optB86b-vdW": 3.55}, {"member": "Ta₂N (Ta site)", "r²SCAN": 1.42, "PBEsol": 1.27, "RPBE": 1.29, "optB86b-vdW": 1.27}, {"member": "Ta₄N₅ (Ta site)", "r²SCAN": 2.21, "PBEsol": 2.11, "RPBE": 2.09, "optB86b-vdW": 2.11}, {"member": "Ta₅N₆ (Ta site)", "note": "Its own record lists a doubt.", "r²SCAN": 1.99, "PBEsol": 2.16, "RPBE": 1.99, "optB86b-vdW": 2.07}, {"member": "ordered Ta₄N₃ (Ta site)", "note": "Its own record lists a doubt.", "r²SCAN": 1.5, "PBEsol": 1.35, "RPBE": 1.37, "optB86b-vdW": 1.36}, {"member": "ordered TiTaN₂ (Ta site)", "r²SCAN": 1.98, "PBEsol": 2.35, "RPBE": 2.08, "optB86b-vdW": 2.21}, {"member": "ordered TiTaN₂ (Ti site)", "r²SCAN": 3.79, "PBEsol": 4.08, "RPBE": 3.77, "optB86b-vdW": 3.96}, {"member": "ε-TaN (Ta site)", "note": "Its own record lists a doubt.", "r²SCAN": 2.0, "PBEsol": 1.84, "RPBE": 1.81, "optB86b-vdW": 1.83}, {"member": "θ-TaN (Ta site)", "r²SCAN": 1.78, "PBEsol": 1.56, "RPBE": 1.62, "optB86b-vdW": 1.6}]}, {"quantity": "the migration barrier of the guest and a vacancy as a pair, along the easiest direction, in eV"}, {"quantity": "the activation energy at a fixed concentration of vacancies, in eV"}, {"quantity": "the binding energy of the lowest pair of the guest and a vacancy, positive where they attract, in eV"}]}